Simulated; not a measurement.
{"formula": "La2PdS3", "space_group": "C2/c", "property": "Seebeck coefficient against doping and temperature", "of": {"carriers": "electrons"}, "method": {"name": "Boltzmann equation at a constant relaxation time, on r²SCAN's bands with spin–orbit coupling and without rVV10", "program": "The DFT code and BoltzTraP2 26.3.1", "known_error": "In our only tests with gaps over 1 eV in r²SCAN, on three oxides and TiCoSb, whose gaps reach 2.2 eV, it fell short of all 14 measured coefficients, typically by a third."}, "notes": ["BoltzTraP2 interpolated the bands from 266 k-points that symmetry leaves distinct, and misses further points near the edges by about 1 meV.", "Each mass is that of one parabolic band with as many electrons and the same conductivity or Seebeck coefficient.", "The values without an axis are for grains of all orientations side by side. In so low a symmetry the axes are the conductivity's principal ones, which are found anew at each doping and temperature.", "While one sign of carrier conducts, the coefficient depends on how the relaxation time changes with energy, and not on its length. The second set of values has scattering in proportion to the density of states, which in doped crystals missed measurements by more, nearly always falling short, and sometimes had the wrong sign.", "Doping only moves the Fermi level in the static crystal's bands, which is crude at 10²¹ per cm³. Phonon drag and polarons are left out, and whether the crystal can be so doped or so heated isn't calculated.", "The remaining notes are on the crystal's structure and ground state.", "The gap in r²SCAN+rVV10 is typically 20 to 30% too narrow, by our tests."], "caution": "Some of these results are doubtful; see the notes after them.", "structure": {"cell": {"a": 12.976, "b": 7.177, "c": 7.251, "beta": 116.77}, "sites": [["La", "8f", 0.1434, 0.1957, 0.1595], ["Pd", "4e", 0, 0.507, 0.25], ["S", "4e", 0, 0.9447, 0.25], ["S", "8f", 0.1988, 0.4939, 0.4598]], "relaxed_in": "r²SCAN+rVV10", "starting_structure": "a calculated one from the Alexandria database"}, "values": {"net_doping_per_cm3": [1e+18, 1e+19, 1e+20, 1e+21], "seebeck_coefficient_microvolt_per_K": {"300 K": [-370, -183, -55, null], "600 K": [-463, -269, -107, -55], "900 K": [-526, -331, -158, -77]}, "seebeck_coefficient_with_scattering_by_density_of_states_microvolt_per_K": {"300 K": [-317, -137, -25, null], "600 K": [-405, -213, -55, 67], "900 K": [-458, -263, -86, 51]}, "seebeck_coefficient_by_axis_microvolt_per_K": {"best conducting": {"300 K": [-369, -182, -55, null], "600 K": [-461, -267, -105, -43], "900 K": [-521, -327, -153, -62]}, "second": {"300 K": [-372, -185, -57, null], "600 K": [-467, -273, -113, -70], "900 K": [-535, -340, -170, -90]}, "third": {"300 K": [-371, -184, -55, null], "600 K": [-463, -269, -104, -58], "900 K": [-524, -329, -155, -99]}}, "conductivity_over_relaxation_time_1e18_per_ohm_m_s": {"300 K": [0.081, 0.79, 6.7, null], "600 K": [0.073, 0.72, 6.3, 29], "900 K": [0.063, 0.62, 5.4, 25]}, "conductivity_over_relaxation_time_by_axis_1e18_per_ohm_m_s": {"best conducting": {"300 K": [0.14, 1.4, 12, null], "600 K": [0.13, 1.3, 11, 44], "900 K": [0.11, 1.1, 9.2, 39]}, "second": {"300 K": [0.065, 0.63, 5.5, null], "600 K": [0.06, 0.59, 5.3, 31], "900 K": [0.053, 0.52, 4.7, 27]}, "third": {"300 K": [0.036, 0.36, 3.1, null], "600 K": [0.033, 0.33, 2.8, 10], "900 K": [0.029, 0.28, 2.4, 10]}}, "undoped_seebeck_coefficient_microvolt_per_K": {"900 K": -343}, "undoped_seebeck_coefficient_with_scattering_by_density_of_states_microvolt_per_K": {"900 K": -698}, "undoped_seebeck_coefficient_by_axis_microvolt_per_K": {"best conducting": {"900 K": -190}, "second": {"900 K": -681}, "third": {"900 K": -519}}, "undoped_conductivity_over_relaxation_time_1e18_per_ohm_m_s": {"900 K": 0.0029}, "undoped_conductivity_over_relaxation_time_by_axis_1e18_per_ohm_m_s": {"best conducting": {"900 K": 0.0057}, "second": {"900 K": 0.002}, "third": {"900 K": 0.0012}}, "undoped_carriers_of_each_sign_per_cm3": {"900 K": 3.4e+16}, "fermi_level_above_the_conduction_band_bottom_eV": {"300 K": [-0.05, 0.03, 0.18, null], "600 K": [-0.15, -0.02, 0.16, 0.48], "900 K": [-0.28, -0.1, 0.12, 0.44]}, "conductivity_mass_in_electron_masses": {"300 K": [0.35, 0.36, 0.42, null], "600 K": [0.38, 0.39, 0.45, 0.98], "900 K": [0.44, 0.45, 0.52, 1.1]}, "seebeck_mass_in_electron_masses": {"300 K": [0.38, 0.38, 0.4, null], "600 K": [0.39, 0.4, 0.42, 0.93], "900 K": [0.43, 0.43, 0.47, 0.89]}, "highest_power_factor_over_relaxation_time_1e10_W_per_m_K2_s": {"300 K": 3.1, "600 K": 8.7, "900 K": 15}, "doping_at_that_power_factor_per_cm3": {"300 K": 9e+20, "600 K": 1e+21, "900 K": 9e+20}, "seebeck_coefficient_at_that_power_factor_microvolt_per_K": {"300 K": -32, "600 K": -55, "900 K": -80}, "with_a_coefficient_of_at_least_100_microvolt_per_K": {"highest_power_factor_over_relaxation_time_1e10_W_per_m_K2_s": {"300 K": 2.8, "600 K": 7.5, "900 K": 14}, "doping_at_that_power_factor_per_cm3": {"300 K": 2e+19, "600 K": 6e+19, "900 K": 4e+20}, "seebeck_coefficient_at_that_power_factor_microvolt_per_K": {"300 K": -138, "600 K": -138, "900 K": -101}}, "gap_of_these_bands_eV": 1.29}, "ground_state": {"method": "r²SCAN+rVV10", "program": "dft", "energy_above_hull_meV_per_atom": 92, "magnetic_order": "none"}, "notes_on_the_results": {"notes": ["The bands have a gap of 1.29 eV, against a gap of 1.31 eV without spin–orbit coupling. r²SCAN puts empty f bands too low and filled ones too high, so these results would be unreliable if the narrow f bands of La lay near a band edge, which this calculation doesn't tell.", "Within 0.3 eV of their bottom, the conduction bands have minima at Γ (one valley).", "The undoped values hang on the gap, and the coefficient above all on the assumption that electrons and holes have the same relaxation time. At 900 K they hold only for a perfect crystal, since a real one's defects can outnumber so few carriers. At 300 and 600 K the gap is too wide for the sums to give them.", "A null Seebeck coefficient at one doping is where the Fermi level would lie over 0.5 eV beyond the gap, which wasn't calculated.", "The highest power factor is sought among the dopings of 10¹⁷ to 10²¹ per cm³ that give the coefficient the carriers' own sign, and leave the Fermi level within 0.5 eV of the gap. At 300 and 600 K it is still rising at one of those limits. At 300, 600 and 900 K its coefficient is under 100 μV/K in size, so the carriers' own conduction of heat would leave a poor thermoelectric."]}, "run_times": {"this_property": ["r²SCAN single point, 2 runs (12 atoms): 14 s (30 k-points) and 25 s (120 k-points) on 4 vCPUs (AMD EPYC).", "r²SCAN single point with band energies (12 atoms, 30 k-points, bands at 76 k-points): 14 s on 16 vCPUs (AMD EPYC).", "r²SCAN single point with band energies (12 atoms, 30 k-points, bands at 13 k-points): 16 s on 4 vCPUs (AMD EPYC).", "r²SCAN+SOC single point with band energies, 3 runs (12 atoms, 30 k-points): from 15 s (bands at 37 k-points) to 50 s (bands at 159 k-points) on 16 vCPUs (AMD EPYC), summing to 92 s.", "BoltzTraP2, band interpolation and Boltzmann transport (12 atoms, 12 bands, 266 irreducible k-points): 6 s on 4 vCPUs (AMD EPYC).", "BoltzTraP2, band interpolation and search for valleys (12 atoms, 12 bands, 266 irreducible k-points): 3 s on 4 vCPUs (AMD EPYC).", "Together these used 33 vCPU-minutes."]}}